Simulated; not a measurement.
{"formula": "Ca2YMgSe4", "space_group": "P2/m", "property": "plasma frequency and Fermi velocity", "method": {"name": "r²SCAN", "program": "The DFT code and BoltzTraP2 26.3.1", "known_error": "In our tests on 28 metals, its plasma frequencies missed the measured ones by 13% in the median and were mostly too high, most of all in the magnets Fe and FeSn, at 1.7 and 2.6 times the measured."}, "notes": ["BoltzTraP2 interpolated the bands from 298 irreducible k-points. The sums over the Fermi surface are at 300 K, without spin–orbit coupling. The plasma frequency is Drude's, unscreened. All electrons are taken to have one mean free path λ, which isn't calculated. Correlations that make electrons heavier are left out."], "structure": {"cell": {"a": 7.085, "b": 4.062, "c": 7.102, "beta": 109.46}, "sites": [["Ca", "1a", 0, 0, 0], ["Ca", "1f", 0, 0.5, 0.5], ["Y", "1e", 0.5, 0.5, 0], ["Mg", "1g", 0.5, 0, 0.5], ["Se", "2m", 0.2592, 0, 0.7462], ["Se", "2n", 0.2675, 0.5, 0.2632]], "relaxed_in": "r²SCAN", "starting_structure": "a calculated one from the Alexandria database"}, "values": {"plasma_frequency_eV": 3.33, "rms_fermi_velocity_1e5_m_per_s": 6.31, "resistivity_times_mean_free_path_1e-16_ohm_m2": 28.7, "lowest_plasma_frequency_eV": 2.97, "highest_plasma_frequency_eV": 3.73, "resistivity_times_mean_free_path_along_best_axis_1e-16_ohm_m2": 24.7, "resistivity_times_mean_free_path_along_worst_axis_1e-16_ohm_m2": 34.5}, "ground_state": {"method": "r²SCAN", "program": "dft", "energy_above_hull_meV_per_atom": 63, "magnetic_order": "none"}, "notes_on_the_results": {"notes": ["The plasma frequency is 3.73 eV along b, 3.25 at 3° from [101] and 2.97 at 3° from [10−1], with a root mean square of 3.33. On their own k-mesh, these sums have 0.26 states per eV and atom at the Fermi level.", "The resistivity times λ is 24.7 × 10⁻¹⁶ Ω m² along b, 28.5 at 4° from [101] and 34.5 at 4° from [10−1], with a harmonic mean of 28.7."]}, "run_times": {"this_property": ["r²SCAN single point with band energies, 3 runs (8 atoms, 240 k-points): from 7 s (bands at 298 k-points) to 14 s (bands at 113 k-points) on 16 vCPUs, summing to 28 s.", "BoltzTraP2, band interpolation and Boltzmann transport, 2 runs (8 atoms, 2 bands): 3 s (113 irreducible k-points) and 3 s (298 irreducible k-points) on 4 vCPUs (AMD EPYC).", "Together these used 7.9 vCPU-minutes."]}}